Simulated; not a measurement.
{"formula": "Ca2Pd6Sb", "space_group": "C2/m", "property": "optical response and colour of a metal", "method": {"name": "r²SCAN", "program": "dft", "known_error": "In our tests on 21 metals, its reflectance near 633 nm missed the measured one by 4 percentage points in the median, but by 19 to 28 in copper, TiN and AuAl₂, and in an earlier test by 38 in VN."}, "notes": ["The spectrum is that of independent particles, without local fields or spin–orbit coupling. The free electrons' damping isn't calculated, but taken as 0.1 eV. The transitions between bands are smeared by 0.1 eV, and their lifetimes, which would smooth peaks and dips, are left out.", "A reflectance is a flat surface's at normal incidence, and the colour is that of its mirror reflection in daylight. They and ε are means over polarisations. The film is free-standing and has that mean ε, and the sunlight is AM1.5G. The sphere is far smaller than the wavelength, and a value for a range is a mean over photon energy.", "The lowest plasmon is taken as the first energy at which ε₁ rises through zero with an ε₂ under 2, or under 5 if that zero is sharp."], "structure": {"cell": {"a": 9.91, "b": 5.695, "c": 6.275, "beta": 104.43}, "sites": [["Ca", "4i", 0.3586, 0, 0.1642], ["Pd", "4i", 0.1202, 0, 0.6817], ["Pd", "8j", 0.1391, 0.2614, 0.3203], ["Sb", "2a", 0, 0, 0]], "relaxed_in": "r²SCAN", "starting_structure": "a calculated one from the Alexandria database"}, "values": {"unscreened_plasma_energy_of_free_electrons_eV": 4.01, "least_unscreened_plasma_energy_over_polarisations_eV": 3.53, "polarisation_of_plasmon_and_onset": "in the direction in which the crystal conducts best", "lowest_plasmon_eV": null, "interband_onset_eV": null, "reflectance_percent": {"450 nm": 50, "550 nm": 53, "633 nm": 56, "650 nm": 57}, "permittivity_at_633_nm": {"ε1": -5.3, "ε2": 15}, "interband_ε2": {"0.5 eV": 64, "0.75 eV": 46, "1 eV": 33, "1.25 eV": 26, "1.5 eV": 22, "2 eV": 14, "3 eV": 9.6, "5 eV": 5.0}, "plasmonic_quality_−ε1/ε2_at_633_nm": 0.36, "colour_CIELAB": {"L*": 78, "a*": 0, "b*": 4, "C*": 4}, "sunlight_absorbed_by_an_opaque_piece_percent": 40, "daylight_through_a_10_nm_film_percent": 32, "width_of_hyperbolic_range_eV": 0.0, "absorption_of_a_small_sphere_in_water_um2_per_um3": {"400 to 700 nm": 22, "700 to 1350 nm": 5.8}, "mean_interband_ε2_from_800_to_2500_nm": 35}, "ground_state": {"method": "r²SCAN", "program": "dft", "energy_above_hull_meV_per_atom": 31, "magnetic_order": "none"}, "notes_on_the_results": {"notes": ["The free electrons' plasma energy is 4.01 eV (4.6 at 42° from c, 3.8 at 28° from a and 3.5 along b). The plasmon is given for light polarised in the direction in which the crystal conducts best. That polarisation's ε₁ first rises through zero at 7.37 eV, but with an ε₂ of 2.6 that is too damped to count as a plasmon. With such a loss a zero counts only if its width is under a fifth of its energy, and this one's width is 6.24 eV. That polarisation has no plasmon up to 24 eV.", "For light polarised in the direction in which the crystal conducts best, the ε₂ of the transitions between bands is already over 1 at 0.3 eV, the lowest energy that is looked at, so no onset is given.", "At 633 nm, by axis, ε is −10 + 19i at 26° from c, −4.5 + 12i at 12° from a and −1.3 + 13i along b. Depending on the polarisation, the reflectance runs from 48 to 65%, a contrast of 17 points.", "The absorption of a small sphere of it in water has no strong, clear peak between 0.5 and 5 eV, but rises to 87 μm² per μm³ by 5 eV. The sphere's plasmon needs ε₁ near −3.5 and a small ε₂.", "From 6.71 eV to 7.60 eV, ε₁ is negative for one polarisation and positive for another, and that is the widest of several such stretches. But to count as hyperbolic it has to be larger in size than ε₂ in both, and no such range is 0.05 eV wide. Within that stretch it comes nearest at 7.46 eV, where ε is −0.29 + 2.6i at 11° from c and 0.32 + 2.7i at 26° from a."]}, "run_times": {"this_property": ["r²SCAN single point with independent-particle optics (9 atoms, 384 k-points, 163 bands, k·p interpolation between the k-points): 4.2 min on 4 vCPUs (AMD EPYC)."]}}